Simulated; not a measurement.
{"series": "A radical breaks one of a surface atom's bonds (the surface: Si₀.₅Ge₀.₅(100)-(2×1), with one Cl on each dimer atom; the site: 1; the bond: to *Ge (a back bond); the atom's end groups: Cl; the atom's bonds to the solid: 3; the atom that the radical attacks: the reacting one)", "what_changes": "the etchant", "about": "These values are gathered from the members' own records, and the series may have further members that aren't given here. A pair of members is compared in the methods that have both. The methods disagree on it if two put it in opposite orders, each by more than any stated margin, and it's otherwise too close to tell if one is within that margin. Signs are counted likewise. A percentage is null where the mean size is within the margin. Agreement between methods doesn't show that they're right.", "quantities": [{"quantity": "the adsorption energy, in eV", "methods_and_checks": [{"for": ["Cl"], "about": "Plane-wave PAW DFT on slabs in the DFT code, with no zero-point terms. A learned potential proposed the structures, r²SCAN+rVV10 converged them, and any other method is a single point on those. For five abstractions of H from silanes and germane by H or Br atoms in the gas, whose measured activation energies are 0.03 to 0.22 eV, r²SCAN+rVV10 and HSE06-D3(BJ) gave no barrier, and CCSD(T) on r²SCAN+rVV10's paths was 67% too low, so all missed our mark. The highest step of one atom's removal didn't predict the measured activation energies of eight whole etches of Si and SiO₂, and missed our mark. Three of those, all by halogens or their atoms, had a stage for which no path to a stable product was found, and the other five were off by 0.8 eV on average (about 80%). RPBE has no dispersion term, so can put a state that dispersion binds, as it does a large adsorbed molecule, far too high. The methods' agreement is therefore also counted without it. A value “on a cluster” is a hybrid's on the slab, corrected to the named method on a cluster that is cut from it, and so isn't independent of that hybrid's."}, {"for": ["H"], "about": "Plane-wave PAW DFT on slabs in the DFT code, with no zero-point terms. A learned potential proposed the structures, r²SCAN+rVV10 converged them, and any other method is a single point on those. For five abstractions of H from silanes and germane by H or Br atoms in the gas, whose measured activation energies are 0.03 to 0.22 eV, r²SCAN+rVV10 and HSE06-D3(BJ) gave no barrier, and CCSD(T) on r²SCAN+rVV10's paths was 67% too low, so all missed our mark. The highest step of one atom's removal didn't predict the measured activation energies of eight whole etches of Si and SiO₂, and missed our mark. Three of those, all by halogens or their atoms, had a stage for which no path to a stable product was found, and the other five were off by 0.8 eV on average (about 80%). RPBE has no dispersion term, so can put a state that dispersion binds, as it does a large adsorbed molecule, far too high. The methods' agreement is therefore also counted without it."}], "members": [{"member": "Cl", "note": "Its own record lists a doubt.", "HSE06-D3(BJ)": -0.24, "rev-vdW-DF2": -0.44, "RPBE": -0.11, "ωB97M-V on a cluster": -0.2}, {"member": "H", "note": "Its own record lists a doubt. A search for the etchant's first reaction there has a record of its own.", "r²SCAN+rVV10": -0.07, "HSE06-D3(BJ)": -0.02, "rev-vdW-DF2": -0.07, "RPBE": 0.1}]}, {"quantity": "the reaction energy, in eV", "methods_and_checks": [{"for": ["Cl"], "about": "Plane-wave PAW DFT on slabs in the DFT code, with no zero-point terms. A learned potential proposed the structures, r²SCAN+rVV10 converged them, and any other method is a single point on those. For five abstractions of H from silanes and germane by H or Br atoms in the gas, whose measured activation energies are 0.03 to 0.22 eV, r²SCAN+rVV10 and HSE06-D3(BJ) gave no barrier, and CCSD(T) on r²SCAN+rVV10's paths was 67% too low, so all missed our mark. The highest step of one atom's removal didn't predict the measured activation energies of eight whole etches of Si and SiO₂, and missed our mark. Three of those, all by halogens or their atoms, had a stage for which no path to a stable product was found, and the other five were off by 0.8 eV on average (about 80%). RPBE has no dispersion term, so can put a state that dispersion binds, as it does a large adsorbed molecule, far too high. The methods' agreement is therefore also counted without it. A value “on a cluster” is a hybrid's on the slab, corrected to the named method on a cluster that is cut from it, and so isn't independent of that hybrid's."}, {"for": ["H"], "about": "Plane-wave PAW DFT on slabs in the DFT code, with no zero-point terms. A learned potential proposed the structures, r²SCAN+rVV10 converged them, and any other method is a single point on those. For five abstractions of H from silanes and germane by H or Br atoms in the gas, whose measured activation energies are 0.03 to 0.22 eV, r²SCAN+rVV10 and HSE06-D3(BJ) gave no barrier, and CCSD(T) on r²SCAN+rVV10's paths was 67% too low, so all missed our mark. The highest step of one atom's removal didn't predict the measured activation energies of eight whole etches of Si and SiO₂, and missed our mark. Three of those, all by halogens or their atoms, had a stage for which no path to a stable product was found, and the other five were off by 0.8 eV on average (about 80%). RPBE has no dispersion term, so can put a state that dispersion binds, as it does a large adsorbed molecule, far too high. The methods' agreement is therefore also counted without it."}], "members": [{"member": "Cl", "note": "Its own record lists a doubt.", "r²SCAN+rVV10": -1.62, "HSE06-D3(BJ)": -1.5, "RPBE": -0.94, "ωB97M-V on a cluster": -1.52}, {"member": "H", "note": "Its own record lists a doubt. A search for the etchant's first reaction there has a record of its own. It's to the lowest product found. The first search's product gives -0.73 eV in r²SCAN+rVV10.", "r²SCAN+rVV10": -1.09, "HSE06-D3(BJ)": -0.98, "rev-vdW-DF2": -1.24, "RPBE": -0.86}]}]}